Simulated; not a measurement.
{"formula": "ZnTiO3", "space_group": "R-3", "property": "barrier to an ion's migration", "of": {"ion": "Zn", "charge": 2, "mechanism": "interstitial", "path": "the easiest"}, "method": {"name": "r²SCAN in a supercell, on paths from nudged elastic bands in the learned potential PET-OMat", "program": "The DFT code, with UPET 0.3.1 and ASE 3.30 for the paths", "known_error": "For insulators' own interstitials we have compared only four barriers with measurements, and plain r²SCAN was 0.2 to 0.4 eV too low for F in three fluorites, and 0.06 for Ag in AgBr; the highest of those barriers is about 1.0 eV."}, "notes": ["The barrier is the least energy, above the lowest form of one isolated interstitial, at which the hops that were found join into an endless path. The energy to make the interstitial, its binding to other defects, and zero-point motion are left out.", "Each energy has its own size correction, for the strain between the defect and its periodic copies, which the potential finds in a cell of 320 atoms.", "Within one search, any second potential only recalculates the energies, with no atom moved, and its figures aren't given here.", "The search follows a limited number of forms and hops, and can miss a lower path.", "Fixed settings of the search for hops, unless a run says otherwise: BFGS relaxes the defect's forms to 0.015 eV/Å or for 150 steps, whichever comes first. A band starts with 5 to 9 images between its ends, and has springs of 1 eV/Å² and the improved tangent. FIRE moves it to 0.3 eV/Å or for 25 steps, and then, with its top image climbing and looser limits for the others, to 0.04 eV/Å or for 80 steps. A band that passes a resting place is split there. A top image that hasn't settled is then moved on its own, by BFGS. A hop is given up if its ends relax to other places, if over 0.12 eV/Å is left on its top image, or if an atom jumps over 2.2 Å between images. In a larger cell BFGS relaxes each form and saddle to 0.01 eV/Å or for 110 steps, with a saddle kept from moving along its band. Any band still running 120 minutes into the search is stopped, and so is any relaxation at 180 minutes.", "Fixed settings of DFT's correction of a hop: it takes up to 10 quasi-Newton steps, which start from the potential's force constants and move no atom over 0.2 Å. They end once the next is predicted to change the energy by under 0.02 eV, or 0.06 after the last that is allowed, and that change is added. A saddle whose first forces reach 0.15 eV/Å (rms) is also tested by a step off it, if any step is left.", "The remaining notes are on the crystal's structure and ground state.", "In a wide-gap oxide of Ti, V, Nb, Ta, Mo or W, the gap in r²SCAN is typically 0 to 15% below the measured edge of absorption, by our tests."], "caution": "The crystal's structure or ground state is in some doubt; see the notes after the results.", "structure": {"cell": {"a": 5.071, "c": 13.874}, "sites": [["Zn", "6c", 0, 0, 0.1395], ["Ti", "6c", 0, 0, 0.3542], ["O", "18f", 0.0163, 0.3702, 0.9209]], "relaxed_in": "r²SCAN", "starting_structure": "a calculated one from the Materials Project"}, "values": {"barrier_eV": 1.23, "path_crosses_the_crystal": "in all three directions", "hops_calculated_in_DFT": [{"between": "form A and form B", "atoms_move_by_Å": [2.95, 1.93], "saddle_above_the_lowest_form_eV": 1.23}], "energy_above_the_lowest_form_eV": {"form A": 0.0, "form B": 0.14}, "neighbours_of_the_ion_that_moves_farthest": {"at_the_limiting_saddle": "3 O at 1.80 to 1.96 Å, 1 more O at 2.38 Å and 2 Ti at 2.64 to 2.74 Å", "nearest_other_atom_there": "Zn at 2.56 Å", "nearest_O_there_had_they_not_moved": "1.43 to 1.99 Å"}, "size_correction_in_the_barrier_eV": -0.13, "by_the_learned_potential_alone": {"barrier_eV": 1.26, "energies_along_the_limiting_hop_without_size_correction_eV": [0.0, 0.48, 1.02, 1.39, 1.13, 0.47, 0.17], "limiting_hop_bows_by_Å": 0.3}}, "ground_state": {"method": "r²SCAN", "program": "dft", "energy_above_hull_meV_per_atom": 9, "magnetic_order": "none"}, "notes_on_the_results": {"notes": ["The supercell has 80 atoms and repeats every 10.1 Å, with the crystal's lattice held. The interstitial is made by adding Zn²⁺, against a uniform background charge, so no polaron goes with it. PET-MAD was tried first, but didn't reach the saddle of a hop that might decide the barrier.", "The potential's own values, the hops' lengths and the size corrections come from structures that the learned potential PET-OMat relaxed and DFT didn't. The potential was trained on PBE, and has no notion of charge.", "As the potential relaxes it, without DFT, the interstitial can rest in several forms. Form A is at (0.33, 0.67, 0.17), with 6 O at 2.07 Å and 2 Ti at 2.50 Å. Form B, which is 0.13 eV higher, is at (0.00, 0.00, 0.00), with 6 O at 2.10 Å and 6 Ti at 3.00 Å.", "On the potential's interstitial and saddle, r²SCAN found forces of 0.15 eV/Å (rms). Relaxing them in r²SCAN moved atoms by up to 0.16 Å. That took 1 step for the interstitial and 1 step for the saddle.", "The remaining notes are on the crystal's structure and ground state.", "Only estimates put some other structures of this formula higher, so one may still be lower. They rest partly on a stored DFT result in the DFT code's r²SCAN, and partly on structures that a learned potential relaxed, and DFT didn't."]}, "run_times": {"this_property": ["The learned potential PET-MAD, relaxations and nudged elastic bands for an interstitial's hops (81 atoms, at least 4 paths, minima and saddles relaxed again with 321 atoms): 28 min on 16 vCPUs (AMD EPYC).", "The learned potential PET-OMat, relaxations and nudged elastic bands for an interstitial's hops (81 atoms, at least 5 paths, minima and saddles relaxed again with 321 atoms): 25 min on 16 vCPUs (AMD EPYC).", "The learned potential PET-OMat, finite-difference Hessian to precondition DFT's steps, 3 runs (81 atoms): 40 to 50 s each on 4 vCPUs (Intel Xeon), summing to 2.3 min.", "r²SCAN single point, 6 runs (81 atoms, 1 k-point, charged cell): 13 to 17 s each on 4 vCPUs (AMD EPYC), summing to 89 s.", "Together these used 14 vCPU-hours."]}}